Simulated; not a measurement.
{"formula": "SrAlB3O6F2", "space_group": "P2_1/c", "property": "band gap", "method": {"name": "HSE06, without phonons or spin–orbit coupling, but for the values that name the coupling", "program": "dft"}, "structure": {"cell": {"a": 6.954, "b": 12.497, "c": 7.271, "beta": 110.5}, "sites": [["Sr", "4e", 0.1624, 0.1414, 0.1255], ["Al", "4e", 0.0515, 0.0967, 0.6237], ["B", "4e", 0.2877, 0.7431, 0.0155], ["B", "4e", 0.3605, 0.5675, 0.168], ["B", "4e", 0.4778, 0.0997, 0.8543], ["O", "4e", 0.1046, 0.7171, 0.8855], ["O", "4e", 0.1671, 0.5342, 0.0839], ["O", "4e", 0.2913, 0.1397, 0.8239], ["O", "4e", 0.3423, 0.6505, 0.5372], ["O", "4e", 0.4253, 0.6686, 0.1384], ["O", "4e", 0.4867, 0.0023, 0.2109], ["F", "4e", 0.0306, 0.5358, 0.6887], ["F", "4e", 0.1561, 0.1637, 0.4567]], "relaxed_in": "r²SCAN", "starting_structure": "a calculated one from the Open Quantum Materials Database"}, "values": {"band_gap_eV": 7.84, "gap_type": "direct", "valence_top_at": "Γ", "conduction_bottom_at": "Γ", "least_direct_gap_eV": 7.84, "band_gap_with_spin_orbit_eV": 7.84}, "ground_state": {"method": "r²SCAN", "program": "dft", "energy_above_hull_meV_per_atom": 1, "band_gap_eV": 6.61, "magnetic_order": "none"}, "notes_on_the_results": {"notes": ["Spin–orbit coupling doesn't change the gap in r²SCAN on this structure, and so is taken not to change HSE06's."], "on_the_method": {"known_error": "In our tests on 19 crystals other than halides to which it gave over 6 eV, HSE06 missed the measured gap, mostly an edge of absorption, by 0.65 eV on average, and was usually too narrow."}}, "run_times": {"this_property": ["HSE06 single point with band energies (52 atoms, 12 k-points, bands at 7 k-points): 39 s on 16 vCPUs (AMD EPYC).", "r²SCAN+SOC single point with band energies (52 atoms, 18 k-points, with a search for the band edges over many further k-points): 44 s on 16 vCPUs (AMD EPYC).", "Together these used 22 vCPU-minutes.", "Of these, the runs added for a study of the band edges with spin–orbit coupling (methods run: r²SCAN+SOC) used 12 vCPU-minutes.", "A calculation may also rest on runs that weren't added for it."]}}